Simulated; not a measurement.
{"formula": "YZn2Ga", "space_group": "Amm2", "property": "electric field gradients and quadrupole couplings", "method": {"name": "r²SCAN", "program": "dft", "known_error": "In our tests on 74 crystals, 83 quadrupole couplings of various elements lay typically 10% from the measured ones, and within 25% four times in five, though small ones can be far off."}, "notes": ["The gradients are for atoms at rest. Vzz is the tensor's principal value of largest size. A coupling is the size of eQVzz/h, for the isotope's tabulated quadrupole moment Q (Stone, IAEA, INDC(NDS)-0833, 2021). A site's number counts its element's sites in the structure's order."], "caution": "Some of these results are doubtful; see the notes after them.", "structure": {"cell": {"a": 6.511, "b": 4.394, "c": 10.172}, "sites": [["Y", "2a", 0, 0, 0], ["Y", "2b", 0.5, 0, 0.1916], ["Zn", "2a", 0, 0, 0.2953], ["Zn", "2b", 0.5, 0, 0.8939], ["Zn", "4c", 0.191, 0, 0.7198], ["Ga", "4c", 0.3031, 0, 0.4809]], "relaxed_in": "r²SCAN", "starting_structure": "a calculated one from the Alexandria database"}, "values": {"sites": {"Y1": {"Vzz_1e21_V_per_m2": -0.84, "asymmetry": 0.49}, "Y2": {"Vzz_1e21_V_per_m2": -1.59, "asymmetry": 0.3}, "Zn1": {"Vzz_1e21_V_per_m2": 2.46, "asymmetry": 0.43, "isotope": "67Zn", "quadrupole_coupling_size_MHz": 7.27, "highest_NQR_line_MHz": 2.11}, "Zn2": {"Vzz_1e21_V_per_m2": -2.74, "asymmetry": 0.48, "isotope": "67Zn", "quadrupole_coupling_size_MHz": 8.09, "highest_NQR_line_MHz": 2.33}, "Zn3": {"Vzz_1e21_V_per_m2": -2.0, "asymmetry": 0.99, "isotope": "67Zn", "quadrupole_coupling_size_MHz": 5.9, "highest_NQR_line_MHz": 1.56}, "Ga": {"Vzz_1e21_V_per_m2": 1.66, "asymmetry": 0.76, "Vzz_axis": "towards a neighbouring Zn", "isotope": "69Ga", "quadrupole_coupling_size_MHz": 6.86, "highest_NQR_line_MHz": 3.75}}}, "ground_state": {"method": "r²SCAN", "program": "dft", "energy_above_hull_meV_per_atom": 53, "magnetic_order": "none"}, "notes_on_the_results": {"notes": ["By Löwdin's projections, Ga's p orbital along the axis of Vzz holds 0.98 electrons, and the two across it 0.99 each on average. These counts move charge from anions to cations, so they compare only between sites with like neighbours, and to about 0.03 electron. In our tests an imbalance of under 0.2 electron followed the gradient poorly.", "At Y1, Y2, Zn1, Zn2 and Zn3, a coarser mesh of k-points may change the gradient by up to a quarter, or by 0.04 × 10²¹ V/m² where it is small.", "Where the asymmetry is near 1, Vzz's sign and axis say little."]}, "run_times": {"this_property": ["r²SCAN single point with electric field gradients, 2 runs (8 atoms): 19 s (1,350 k-points) and 30 s (2,688 k-points) on 16 vCPUs (AMD EPYC).", "r²SCAN single point (8 atoms, 600 k-points): 36 s on 4 vCPUs (AMD EPYC).", "Together these used 15 vCPU-minutes."]}}